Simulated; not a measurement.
{"series": "Guests put into the same voids of amorphous Ni₆₀Nb₄₀, in which only the guest changes", "guest": "Ag", "host": "amorphous Ni₆₀Nb₄₀", "what": "One extra Ag atom, put in turn into each cell's roomiest void and the roomiest that lies 4.5 Å or more from that, and the lowest way that was found out of the place in which it comes to rest. That can be the site of a host atom, which it has pushed away. These are single hops, often uphill or with neighbours moving too, and not a path across the film.", "method": "Plane-wave PAW DFT in our DFT code, in neutral cells at the host's own lattice, with a Gaussian smearing of 0.1 eV and no vibrational terms. r²SCAN relaxed the atoms to about 0.025 eV/Å, and ran climbing-image elastic bands to 0.06, at the one k-point (¼, ¼, ¼) and without the program's default test that a top has only one unstable direction. Its energies are single points with a search for lower electronic states, on a shifted 2×2×2 mesh, with a smooth cutoff centred on 510 eV, and are extrapolated to no smearing. PBEsol and RPBE have the same structures, scaled to the host's volume in that functional, with no relaxation or search of their own, so a very low barrier can come out negative. They start from r²SCAN's state, or for a foreign guest from V to Ni afresh, with a moment on it.", "search": "The learned potential PET-MAD-S 1.6 let the guest fall, up to six times, to any lower state that it found within 2 Å or behind a barrier under 0.3 eV. It then pulled it in up to 16 directions until it rested in a well 2 Å or more away, and relaxed up to six of those paths. r²SCAN ran up to four of the lowest. From r²SCAN's start, another learned potential then made bands to up to 32 points around the guest, and r²SCAN ran up to three of the lowest. Where r²SCAN met a lower start, both searches proposed again from there, for up to six rounds in all. r²SCAN's lowest band from the last start that moves the guest 1.8 Å or more is given, with any that ends in a well preferred. In 2 of the voids a like guest's result pointed to a much lower path or site, so its path, or its whole structure with this guest in its place, was tried too, with more rounds from any lower start. ", "definitions": "The solution energy is the cell's with the guest, less the host's and that of an atom of the guest's element. Where the host relaxed to a lower state once the guest was taken out, that state is the reference (host_settled_by_eV). The barrier is the path's top over its start, and the top over the element is the sum of those two. Any settling of the glass along the path counts in its top and end. An element's reference is its crystal, relaxed in each functional: face-centred cubic Ag. A rate is (kT/h) exp(−barrier/kT), with that prefactor assumed, for a guest that is already at the start. It ignores the hop back, and so is no rate of diffusion. Neighbours lie within 0.45 Å of the sum of the two covalent radii. Charges and volumes are Bader's, and are null where the program warned of unstable basins at or beside the guest, and for Be, whose charges proved erratic. Moments are Hirshfeld's, and in a host that is otherwise no magnet a small one on the cell alone may be an artefact. atoms_near lists those within 3.6 Å of the guest, by their x, y and z from it in Å. band is at the one k-point, and gives each image's distance of the guest from its start in Å, and its energy in eV. Of the other bands, an unfinished one was usually stopped as too high, so its top is no saddle, and one to no well ends under 0.05 eV below its top. band's_warnings are the program's own codes. estimated_change_at_a_relaxed_volume_eV comes from the pressures and the bulk modulus, and isn't included in any value.", "lab_check": "This missed its check. In 16 scored cases in glasses of metals alone, the main method's mean barrier was on average 48% from the measured activation energy of diffusion (Hahn et al., 1987; Dörner and Mehrer, 1991; Sharma et al., 1994; Faupel et al., 2003; Rigoni et al., 2024), and too low in all, where our mark was 20%. So these single hops' barriers and rates shouldn't be taken for those of long-range diffusion. Changes between guests in one glass were off by a mean of 0.18 eV, or 65% of their measured size, and 8 of the 8 over 0.3 eV had the right sign. Ag's mean barrier in CuZr was 32% over a doubtful measurement that we had set aside beforehand. No solution energy was checked.", "known_errors": "Sites differ, so in nitrides and carbides a case's mean solution energy has a standard error of about 0.24 eV (34% of its typical size), and its mean barrier one of 0.23 eV (18%). In other hosts those are 0.16 eV (26%) and 0.18 eV (16%). A missed path leaves a barrier too high, and a missed site leaves a solution energy too high and usually its barrier too low. A settling of the glass that no run exposed counts as binding, and leaves a solution energy too low. The later rounds of the search lowered the first round's top by over 0.1 eV in 161 of 791 voids. In 5% of hops the motion across the top is chiefly the host's, so the barrier of the guest's own step may differ. In 15 cases, a search twice as hard from another seed moved 90 solution energies by a mean of 0.24 eV (31% of their mean size): 22 down and 14 up by over 0.1 eV, and at worst by 2.0. It moved 88 barriers by a mean of 0.29 eV (22% of their mean size): 22 down and 24 up by over 0.1 eV, and at worst by 2.5. It moved those 15 cases' mean barriers by a mean of 0.16 eV (12% of their mean size). Going from the one k-point to the mesh moved 1309 barriers of voids and vacancies by a mean of 0.05 eV (5% of their mean size), and a 3×3×3 mesh then moved 16 voids' barriers by a mean of 0.02 eV (1% of their mean size). VASP's r²SCAN, on the same structures, differed from 23 barriers by a mean of 0.005 eV (0.5% of their mean size). The test of a top's order left 13 voids' barriers unchanged, 12 of them in metallic glasses. Three more, in trial cells of nitrides, gave no comparison, as the repeat found a lower start. No larger cell was tried.", "the_host": {"cells": "3 periodic cells with no surface, chosen from four or five for a low energy and no strong Bragg peak, though so small a cell can be partly ordered or demixed. Learned potentials quenched them from the melt (NEP89, under 1 GPa, at about 1, 2 and 6 K/ps). The learned PET-MAD-S 1.6 annealed each briefly and kept whichever of 580 or more local disturbances, swaps of unlike atoms among them, lowered it, and r²SCAN relaxed it to about zero stress. Such a glass can still settle further, and a deposited film can be more porous, less pure or crystalline.", "atoms_in_a_cell": {"Nb": 40, "Ni": 60}, "in_r²SCAN_without_spin": {"density_g_cm3": 8.9, "one_cell's_rough_bulk_modulus_GPa": 210, "states_at_the_Fermi_level_per_eV_and_atom": 0.9, "mean_Bader_charges_e": {"Nb": 0.94, "Ni": -0.62}}}, "over_the_voids": {"solution_energy_eV": {"count": 6, "mean": {"PBEsol": 1.31, "RPBE": 1.36}, "r²SCAN's_range": [0.8, 1.92], "r²SCAN's_standard_error": 0.17, "methods'_agreement_beyond_0.05_eV": {"on_each_member's_sign": {"agree": 6, "disagree": 0}, "on_each_pair's_order": {"agree": 14, "disagree": 0, "too_close_to_tell": 1}}}, "barrier_eV": {"count": 6, "mean": {"r²SCAN": 1.49, "PBEsol": 1.55, "RPBE": 1.41}, "r²SCAN's_range": [3.11], "r²SCAN's_standard_error": 0.36, "methods'_agreement_beyond_0.05_eV": {"on_each_member's_sign": {"agree": 6, "disagree": 0}, "on_each_pair's_order": {"agree": 13, "disagree": 1, "too_close_to_tell": 1}}}, "top_over_the_element_eV": {"count": 6, "mean": {"r²SCAN": 2.94, "PBEsol": 2.87, "RPBE": 2.77}, "r²SCAN's_range": [3.91], "r²SCAN's_standard_error": 0.34, "methods'_agreement_beyond_0.05_eV": {"on_each_member's_sign": {"agree": 6, "disagree": 0}, "on_each_pair's_order": {"agree": 14, "disagree": 0, "too_close_to_tell": 1}}}}, "voids": [{"cell": 1, "took_the_site_of_a_host_atom": "Ni", "doubts": ["Some of these results are doubtful; see the notes after them."], "solution_energy_eV": {"PBEsol": 1.57, "RPBE": 1.61}, "barrier_eV": {"PBEsol": 1.64, "RPBE": 1.49}, "top_over_the_element_eV": {"PBEsol": 3.21, "RPBE": 3.11}, "end_over_start_eV": {"PBEsol": 1.2, "RPBE": 1.03}, "log10_of_the_hop's_rate_per_s": {"100 °C": {"r²SCAN": -8.4, "PBEsol": -9.2, "RPBE": -7.3, "spread": 1.9}, "400 °C": {"r²SCAN": 1.4, "PBEsol": 0.9, "RPBE": 2.0, "spread": 1.1}}, "in_r²SCAN": {"start's_distance_from_the_void_Å": 1.5, "at_the_start": {"neighbours": {"Nb": {"count": 8, "shortest_Å": 2.7, "mean_Å": 2.9}, "Ni": {"count": 4, "shortest_Å": 2.57, "mean_Å": 2.63}}, "charge_e": -0.72, "volume_Å³": 17.3, "moment_μB": 0.0}, "host_atoms_displaced_over_1_Å_at_the_start": {"Nb": 1, "Ni": 5}, "rise_in_the_cell's_pressure_on_insertion_GPa": 2.78, "estimated_change_at_a_relaxed_volume_eV": {"solution_energy": -0.15, "barrier": -0.07}, "at_the_top": {"neighbours": {"Nb": {"count": 6, "shortest_Å": 2.62, "mean_Å": 2.86}, "Ni": {"count": 6, "shortest_Å": 2.39, "mean_Å": 2.58}}, "charge_e": -0.59, "volume_Å³": 15.9, "moment_μB": 0.0}, "moving_most_across_the_top": "Ni, 2.8 Å from the guest", "at_the_end": {"neighbours": {"Nb": {"count": 4, "shortest_Å": 2.57, "mean_Å": 2.72}, "Ni": {"count": 6, "shortest_Å": 2.38, "mean_Å": 2.57}}, "charge_e": -0.56, "volume_Å³": 16.3, "moment_μB": 0.0}, "jump_Å": 2.43, "neighbours_left_behind": 7, "other_atoms_that_moved_over_1_Å": ["Ni 2.8", "Ni 2.6", "Ni 2.3"], "band": [[0.0, 0.0], [0.2, 0.37], [0.4, 0.55], [0.7, 1.08], [0.8, 1.56], [0.9, 1.3], [1.4, 0.93], [1.5, 1.0], [1.6, 1.04], [2.1, 1.36], [2.4, 1.16]], "band's_warnings": ["neb_end_point"], "other_bands'_tops_eV": ["2.46", "2.46", "2.37 (unfinished)", "3.36 (unfinished)", "3.68 (unfinished)"], "moved_with_spin": false, "rise_in_the_cell's_pressure_from_start_to_top_GPa": 0.6}, "notes_on_the_results": {"doubts": ["The motion across the top is chiefly that of other atoms, so the barrier of the hopping atom's own step may differ."]}}, {"cell": 1, "solution_energy_eV": {"r²SCAN": 1.32, "PBEsol": 1.21, "RPBE": 1.36}, "barrier_eV": {"r²SCAN": 0.77, "PBEsol": 0.85, "RPBE": 0.69}, "top_over_the_element_eV": {"r²SCAN": 2.1, "PBEsol": 2.06, "RPBE": 2.05}, "end_over_start_eV": {"r²SCAN": 0.11, "PBEsol": 0.11, "RPBE": -0.02}, "log10_of_the_hop's_rate_per_s": {"100 °C": {"r²SCAN": 2.4, "PBEsol": 1.3, "RPBE": 3.6, "spread": 2.3}, "400 °C": {"r²SCAN": 7.3, "PBEsol": 6.7, "RPBE": 8.0, "spread": 1.3}}, "in_r²SCAN": {"start's_distance_from_the_void_Å": 0.5, "at_the_start": {"neighbours": {"Nb": {"count": 6, "shortest_Å": 2.73, "mean_Å": 2.98}, "Ni": {"count": 6, "shortest_Å": 2.37, "mean_Å": 2.47}}, "charge_e": -0.58, "volume_Å³": 15.8, "moment_μB": 0.0}, "host_atoms_displaced_over_1_Å_at_the_start": {}, "rise_in_the_cell's_pressure_on_insertion_GPa": 2.68, "estimated_change_at_a_relaxed_volume_eV": {"solution_energy": -0.14, "barrier": -0.05}, "at_the_top": {"neighbours": {"Nb": {"count": 4, "shortest_Å": 2.67, "mean_Å": 2.93}, "Ni": {"count": 6, "shortest_Å": 2.4, "mean_Å": 2.5}}, "charge_e": -0.43, "volume_Å³": 15.9, "moment_μB": 0.0, "atoms_near": "Ni -0.61 -2.32 0.11; Ni 1.11 0.33 -2.10; Ni -2.21 0.46 0.83; Ni 0.57 2.19 1.00; Ni 2.54 0.28 0.73; Nb 0.92 -1.28 2.15; Ni -1.36 -0.02 -2.31; Nb -0.62 2.25 -1.38; Nb 2.04 -1.86 -0.76; Ni -0.02 -2.10 -2.36; Nb -2.94 -1.51 -1.00; Nb -1.05 2.09 2.71"}, "moving_most_across_the_top": "Ni, 2.5 Å from the guest", "at_the_end": {"neighbours": {"Nb": {"count": 6, "shortest_Å": 2.76, "mean_Å": 2.94}, "Ni": {"count": 6, "shortest_Å": 2.48, "mean_Å": 2.57}}, "charge_e": -0.49, "volume_Å³": 16.3, "moment_μB": 0.0}, "jump_Å": 2.13, "neighbours_left_behind": 5, "other_atoms_that_moved_over_1_Å": ["Ni 2.2", "Ni 1.9", "Ni 1.7", "Nb 1.5"], "band": [[0.0, 0.0], [0.1, 0.08], [0.3, 0.23], [0.5, 0.58], [0.9, 0.73], [1.2, 0.58], [1.5, 0.32], [1.8, 0.11], [1.9, 0.07], [2.0, 0.13], [2.1, 0.13]], "band's_warnings": ["neb_end_point"], "other_bands'_tops_eV": ["0.73", "1.23", "1.46", "1.44 (unfinished)", "1.47 (unfinished)", "1.63 (unfinished)", "1.63 (unfinished)"], "moved_with_spin": false, "rise_in_the_cell's_pressure_from_start_to_top_GPa": 0.47}}, {"cell": 2, "took_the_site_of_a_host_atom": "Nb", "solution_energy_eV": {"r²SCAN": 1.81, "PBEsol": 1.63, "RPBE": 1.62}, "barrier_eV": {"r²SCAN": 1.48, "PBEsol": 1.41, "RPBE": 1.27}, "top_over_the_element_eV": {"r²SCAN": 3.29, "PBEsol": 3.04, "RPBE": 2.89}, "end_over_start_eV": {"r²SCAN": 0.55, "PBEsol": 0.56, "RPBE": 0.53}, "log10_of_the_hop's_rate_per_s": {"100 °C": {"r²SCAN": -7.1, "PBEsol": -6.2, "RPBE": -4.2, "spread": 2.9}, "400 °C": {"r²SCAN": 2.1, "PBEsol": 2.6, "RPBE": 3.6, "spread": 1.5}}, "in_r²SCAN": {"start's_distance_from_the_void_Å": 1.5, "at_the_start": {"neighbours": {"Nb": {"count": 6, "shortest_Å": 2.64, "mean_Å": 2.76}, "Ni": {"count": 6, "shortest_Å": 2.56, "mean_Å": 2.7}}, "charge_e": -0.69, "volume_Å³": 16.5, "moment_μB": 0.0}, "host_atoms_displaced_over_1_Å_at_the_start": {"Nb": 1, "Ni": 1}, "rise_in_the_cell's_pressure_on_insertion_GPa": 2.68, "estimated_change_at_a_relaxed_volume_eV": {"solution_energy": -0.15, "barrier": -0.05}, "at_the_top": {"neighbours": {"Nb": {"count": 6, "shortest_Å": 2.55, "mean_Å": 2.84}, "Ni": {"count": 6, "shortest_Å": 2.44, "mean_Å": 2.77}}, "charge_e": -0.58, "volume_Å³": 17.1, "moment_μB": 0.0}, "moving_most_across_the_top": "Ni, 2.4 Å from the guest", "at_the_end": {"neighbours": {"Nb": {"count": 8, "shortest_Å": 2.72, "mean_Å": 2.88}, "Ni": {"count": 4, "shortest_Å": 2.5, "mean_Å": 2.58}}, "charge_e": -0.76, "volume_Å³": 17.1, "moment_μB": 0.0}, "jump_Å": 2.6, "neighbours_left_behind": 6, "other_atoms_that_moved_over_1_Å": ["Ni 2.6", "Nb 2.2"], "band": [[0.0, 0.0], [0.0, 0.21], [0.4, 0.66], [1.1, 1.32], [1.7, 1.44], [1.8, 1.56], [2.2, 1.5], [2.5, 1.35], [2.6, 0.51], [2.7, 0.55], [2.6, 0.58]], "band's_warnings": ["neb_end_point"], "other_bands'_tops_eV": ["1.57", "2.16", "2.64 (unfinished)", "2.75 (unfinished)"], "moved_with_spin": false, "rise_in_the_cell's_pressure_from_start_to_top_GPa": 0.43}}, {"cell": 2, "took_the_site_of_a_host_atom": "Nb", "solution_energy_eV": {"r²SCAN": 1.92, "RPBE": 1.68}, "barrier_eV": {"r²SCAN": 1.42, "PBEsol": 1.61, "RPBE": 1.51}, "top_over_the_element_eV": {"r²SCAN": 3.35, "PBEsol": 3.38, "RPBE": 3.19}, "end_over_start_eV": {"r²SCAN": 0.57, "PBEsol": 0.57, "RPBE": 0.56}, "log10_of_the_hop's_rate_per_s": {"100 °C": {"r²SCAN": -6.4, "PBEsol": -8.9, "RPBE": -7.5, "spread": 2.5}, "400 °C": {"r²SCAN": 2.5, "PBEsol": 1.1, "RPBE": 1.8, "spread": 1.4}}, "in_r²SCAN": {"start's_distance_from_the_void_Å": 1.9, "at_the_start": {"neighbours": {"Nb": {"count": 4, "shortest_Å": 2.76, "mean_Å": 2.94}, "Ni": {"count": 10, "shortest_Å": 2.53, "mean_Å": 2.75}}, "charge_e": -0.32, "volume_Å³": 16.4, "moment_μB": 0.0, "atoms_near": "Ni 0.25 -0.31 2.50; Ni 1.03 2.01 -1.24; Ni 0.43 -2.10 -1.59; Ni -0.31 -2.45 1.04; Ni 2.22 -0.52 1.46; Nb -1.30 0.00 -2.43; Ni -2.14 -0.81 1.59; Ni -2.09 -1.79 -0.58; Ni -2.72 0.60 -0.45; Ni 1.15 0.09 -2.66; Nb -1.35 1.55 2.10; Nb 1.90 2.01 1.06; Ni -1.37 2.34 -1.44; Nb 2.87 -0.59 -1.03; Ni 2.18 -2.52 0.30"}, "host_atoms_displaced_over_1_Å_at_the_start": {"Nb": 1, "Ni": 2}, "rise_in_the_cell's_pressure_on_insertion_GPa": 2.78, "estimated_change_at_a_relaxed_volume_eV": {"solution_energy": -0.16, "barrier": -0.14}, "at_the_top": {"neighbours": {"Nb": {"count": 6, "shortest_Å": 2.6, "mean_Å": 3.22}, "Ni": {"count": 7, "shortest_Å": 2.39, "mean_Å": 2.56}}, "charge_e": -0.32, "volume_Å³": 16.4, "moment_μB": 0.0}, "moving_most_across_the_top": "the guest", "at_the_end": {"neighbours": {"Nb": {"count": 5, "shortest_Å": 2.71, "mean_Å": 2.83}, "Ni": {"count": 8, "shortest_Å": 2.56, "mean_Å": 2.66}}, "charge_e": -0.5, "volume_Å³": 15.7, "moment_μB": 0.0}, "jump_Å": 2.53, "neighbours_left_behind": 7, "other_atoms_that_moved_over_1_Å": ["Nb 2.5", "Ni 2.4", "Ni 2.3", "Ni 1.8", "Nb 1.1"], "band": [[0.0, 0.0], [0.1, 0.32], [0.3, 0.63], [1.2, 1.32], [1.8, 1.19], [2.0, 1.04], [2.3, 1.02], [2.3, 0.75], [2.3, 0.58], [2.4, 0.72], [2.5, 0.48]], "other_bands'_tops_eV": ["1.32", "1.55", "1.54 (unfinished)", "1.56 (unfinished)", "3.99 (unfinished)"], "moved_with_spin": false, "rise_in_the_cell's_pressure_from_start_to_top_GPa": 1.06}}, {"cell": 3, "took_the_site_of_a_host_atom": "Ni", "barrier_eV": {"PBEsol": 0.55, "RPBE": 0.46}, "end_over_start_eV": {"PBEsol": -0.09, "RPBE": -0.2}, "log10_of_the_hop's_rate_per_s": {"100 °C": {"r²SCAN": 5.0, "PBEsol": 5.4, "RPBE": 6.7, "spread": 1.7}, "400 °C": {"r²SCAN": 8.7, "PBEsol": 9.0, "RPBE": 9.7, "spread": 1.0}}, "in_r²SCAN": {"start's_distance_from_the_void_Å": 2.1, "at_the_start": {"neighbours": {"Nb": {"count": 5, "shortest_Å": 2.58, "mean_Å": 2.98}, "Ni": {"count": 8, "shortest_Å": 2.45, "mean_Å": 2.64}}, "charge_e": -0.49, "volume_Å³": 16.1, "moment_μB": 0.0}, "host_atoms_displaced_over_1_Å_at_the_start": {"Ni": 1}, "rise_in_the_cell's_pressure_on_insertion_GPa": 2.66, "estimated_change_at_a_relaxed_volume_eV": {"solution_energy": -0.15, "barrier": -0.03}, "at_the_top": {"neighbours": {"Nb": {"count": 4, "shortest_Å": 2.72, "mean_Å": 2.88}, "Ni": {"count": 7, "shortest_Å": 2.47, "mean_Å": 2.65}}, "charge_e": -0.37, "volume_Å³": 16.7, "moment_μB": 0.0}, "moving_most_across_the_top": "Nb, 2.7 Å from the guest", "at_the_end": {"neighbours": {"Nb": {"count": 6, "shortest_Å": 2.84, "mean_Å": 3.14}, "Ni": {"count": 8, "shortest_Å": 2.49, "mean_Å": 2.75}}, "charge_e": -0.25, "volume_Å³": 17.0, "moment_μB": 0.0}, "jump_Å": 2.06, "neighbours_left_behind": 6, "other_atoms_that_moved_over_1_Å": ["Ni 2.8", "Nb 2.4", "Ni 1.9", "Ni 1.7"], "band": [[0.0, 0.0], [0.3, 0.34], [0.6, 0.6], [0.9, 0.59], [1.0, 0.49], [1.3, 0.24], [1.4, 0.25], [1.5, 0.19], [1.6, -0.01], [1.8, 0.07], [2.1, 0.03]], "band's_warnings": ["neb_end_point"], "other_bands'_tops_eV": ["1.17", "1.26", "1.26", "1.64 (unfinished)", "1.76 (unfinished)", "1.80 (unfinished)"], "moved_with_spin": false, "rise_in_the_cell's_pressure_from_start_to_top_GPa": 0.26}}, {"cell": 3, "took_the_site_of_a_host_atom": "Ni", "solution_energy_eV": {"r²SCAN": 0.8, "PBEsol": 0.64, "RPBE": 0.71}, "barrier_eV": {"r²SCAN": 3.11, "RPBE": 3.06}, "top_over_the_element_eV": {"r²SCAN": 3.91, "PBEsol": 3.89, "RPBE": 3.77}, "end_over_start_eV": {"r²SCAN": 2.48, "PBEsol": 2.65, "RPBE": 2.45}, "log10_of_the_hop's_rate_per_s": {"100 °C": {"r²SCAN": -29.1, "PBEsol": -31.0, "RPBE": -28.4, "spread": 2.6}, "400 °C": {"r²SCAN": -10.1, "PBEsol": -11.2, "RPBE": -9.8, "spread": 1.4}}, "in_r²SCAN": {"start's_distance_from_the_void_Å": 1.5, "at_the_start": {"neighbours": {"Nb": {"count": 7, "shortest_Å": 2.72, "mean_Å": 2.85}, "Ni": {"count": 6, "shortest_Å": 2.64, "mean_Å": 2.87}}, "charge_e": -0.65, "volume_Å³": 17.7, "moment_μB": 0.0, "atoms_near": "Ni 1.21 0.18 -2.34; Nb -1.80 1.87 0.81; Nb -0.07 -1.81 2.03; Ni -0.05 0.60 2.73; Ni 2.71 0.56 -0.47; Nb 1.95 -1.93 -0.64; Nb -0.60 -1.81 -2.15; Nb -1.30 1.21 -2.31; Nb 0.89 2.56 -1.14; Ni -1.98 -2.18 0.37; Nb 1.54 2.13 1.38; Ni 2.08 -0.33 2.11; Ni -2.21 -0.33 2.01; Ni -2.83 -0.71 -1.28; Ni -0.15 -3.54 -0.31"}, "host_atoms_displaced_over_1_Å_at_the_start": {"Ni": 2}, "rise_in_the_cell's_pressure_on_insertion_GPa": 2.51, "estimated_change_at_a_relaxed_volume_eV": {"solution_energy": -0.13, "barrier": -0.15}, "at_the_top": {"neighbours": {"Nb": {"count": 8, "shortest_Å": 2.61, "mean_Å": 3.13}, "Ni": {"count": 5, "shortest_Å": 2.53, "mean_Å": 2.62}}, "charge_e": -0.5, "volume_Å³": 17.7, "moment_μB": 0.0}, "moving_most_across_the_top": "the guest", "at_the_end": {"neighbours": {"Nb": {"count": 7, "shortest_Å": 2.66, "mean_Å": 3.02}, "Ni": {"count": 5, "shortest_Å": 2.51, "mean_Å": 2.61}}, "charge_e": -0.57, "volume_Å³": 17.8, "moment_μB": 0.0}, "jump_Å": 2.67, "neighbours_left_behind": 7, "other_atoms_that_moved_over_1_Å": ["Nb 2.6", "Ni 1.5", "Ni 1.3", "Ni 1.3", "Ni 1.1"], "band": [[0.0, 0.0], [0.4, 0.41], [0.8, 1.28], [1.1, 1.95], [1.4, 2.51], [1.9, 2.84], [2.4, 3.03], [2.6, 2.97], [2.7, 2.66], [2.7, 2.38], [2.7, 2.24]], "other_bands'_tops_eV": ["3.19", "3.08 (to no well)", "3.45 (unfinished)", "3.62 (unfinished)", "4.20 (unfinished)"], "moved_with_spin": false, "rise_in_the_cell's_pressure_from_start_to_top_GPa": 1.18}}], "run_times": ["a search for paths on the learned potential PET-MAD-S 1.6 (101 atoms): 3,435 s on 16 vCPUs (AMD EPYC).", "r²SCAN relaxations and elastic bands in our DFT code, for a guest in a void, 17 runs (101 atoms): 26 to 129 s each on one H100.", "searches for saddles and their ends with a learned potential, and not DFT, 7 runs (101 atoms): 56 to 143 s each on one shared H100.", "a search for paths on the learned potential PET-MAD-S 1.6 (101 atoms): 2,764 s on 4 vCPUs (AMD EPYC).", "searches for lower electronic states, and single points in r²SCAN, PBEsol and RPBE, in our DFT code, 6 runs (101 atoms): 115 to 148 s each on one H100.", "r²SCAN relaxation of an element's crystal in our DFT code (1 atoms): 8 s on 8 vCPUs (AMD EPYC).", "PBEsol relaxation of an element's crystal in our DFT code (1 atoms): 6 s on 8 vCPUs (AMD EPYC).", "RPBE relaxation of an element's crystal in our DFT code (1 atoms): 7 s on 8 vCPUs (AMD EPYC).", "searches for lower electronic states, and single points in r²SCAN, PBEsol and RPBE, in our DFT code, 3 runs (100 atoms): 40 to 52 s each on one H200."]}